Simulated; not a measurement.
{"formula": "Ca2Pd3Si2", "space_group": "C2/m", "property": "relaxed structure and formation energy", "method": {"name": "r²SCAN", "program": "dft", "known_error": "On alloys and other crystals with few anions or none in our tests, it missed measured formation enthalpies by 0.05 eV per atom and volumes by 1.5% on average. Its competing phases and elements may have used any of our builds. Put on one zero, their energies agreed within 0.13 meV per atom in nine of ten, but about one magnetic run in fifty ended in another state."}, "notes": ["A learned potential took the relaxation's first steps, and DFT finished it. No distortion of lower symmetry was looked for, except any that an order of spins or orbitals brings, so the crystal may be unstable against one.", "The hull is built from a list of measured and predicted phases of these elements, in the same method. Most of those were relaxed by a learned potential and then loosely by DFT, which in a few left the potential's cell as it was.", "In our tests the cohesive energies of 22 transition metals missed by 0.4 eV per atom on average, and a compound carries its elements' errors in proportion.", "The states at the Fermi level are averaged over about 0.1 eV.", "A label such as Pd1 counts that element's sites, in the structure's order.", "The formation energy is relative to fcc Ca, fcc Pd (ferromagnetic in r²SCAN, unlike the real metal; the moments lower that metal by about 10 meV per Pd atom) and diamond Si.", "Our list of phases has no other structure of this formula, so none was compared."], "structure": {"cell": {"a": 10.783, "b": 3.857, "c": 7.06, "beta": 114.74}, "sites": [["Ca", "4i", 0.3704, 0, 0.2322], ["Pd", "2a", 0, 0, 0], ["Pd", "4i", 0.145, 0, 0.428], ["Si", "4i", 0.3529, 0, 0.7735]], "relaxed_in": "r²SCAN", "before_relaxation": {"source": "a calculated one from the Alexandria database", "space_group": "C2/m", "cell": {"a": 10.754, "b": 3.89, "c": 7.107, "beta": 115.01}, "sites": [["Ca", "4i", 0.3689, 0, 0.2309], ["Pd", "2a", 0, 0, 0], ["Pd", "4i", 0.142, 0, 0.4305], ["Si", "4i", 0.3528, 0, 0.7731]]}}, "values": {"formation_energy_eV_per_atom": -0.777, "energy_above_hull_meV_per_atom": 66, "cohesive_energy_eV_per_atom": 4.46, "band_gap_eV": 0.0, "states_at_fermi_level_per_eV_per_atom": 0.26, "unenhanced_sommerfeld_coefficient_mJ_per_K2_per_mol_of_atoms": 0.62, "density_g_per_cm3": 5.67, "volume_Å3_per_atom": 19.05, "magnetic_order": "none", "dimensions_of_bonding": 3, "is_polar": false, "nearest_neighbours_Å": {"Pd–Si": 2.4, "Ca–Si": 3.0}, "neighbours": {"Ca": "4 Si (1 at 3.00, 2 at 3.07 and 1 at 3.16 Å), 8 Pd at 3.14 to 3.63 Å and 5 Ca (1 at 3.64, 2 at 3.75 and 2 at 3.86 Å)", "Pd1": "4 Si at 2.58 Å, 2 Pd at 2.76 Å and 6 Ca (4 at 3.21 and 2 at 3.63 Å)", "Pd2": "3 Si (2 at 2.40 and 1 at 2.53 Å), 3 Pd (1 at 2.76 and 2 at 2.82 Å) and 5 Ca (2 at 3.14, 1 at 3.26 and 2 at 3.31 Å)", "Si": "5 Pd (2 at 2.40, 1 at 2.53 and 2 at 2.58 Å) and 4 Ca (1 at 3.00, 2 at 3.07 and 1 at 3.16 Å)"}, "shortest_distances_of_other_pairs_Å": {"Si–Si": 3.44}, "lowest_mixture_of_other_formulas": [{"formula": "CaPd2Si", "space_group": "Pnma", "share_of_atoms": 0.5, "formation_energy_eV_per_atom": -0.846, "structure_is_from": "OQMD"}, {"formula": "Ca5Pd6Si6", "space_group": "Im-3m", "share_of_atoms": 0.304, "formation_energy_eV_per_atom": -0.836, "structure_is_by_analogy": true}, {"formula": "Ca4Pd4Si3", "space_group": "C2/c", "share_of_atoms": 0.196, "formation_energy_eV_per_atom": -0.845, "structure_is_from": "the Materials Project"}], "energy_above_that_mixture_meV_per_atom": 66}, "notes_on_the_results": {"notes": ["No lower state came from starting with parallel spins.", "Its electrons could fill whole bands, but these overlap the next by at least 1.75 eV."]}, "run_times": {"relaxation_and_ground_state": ["The learned potential PET-MAD, first guess at the structure, which DFT may not use (7 atoms): 17 s on 4 vCPUs (AMD EPYC).", "r²SCAN single point, 4 runs (7 atoms): from 10 s (240 k-points, light settings) to 17 s (240 k-points, spin-polarised, light settings) on 4 vCPUs (AMD EPYC), summing to 54 s.", "r²SCAN single point (7 atoms, 756 k-points): 9 s on 16 vCPUs (AMD EPYC).", "r²SCAN relaxation (7 atoms, 288 k-points, 6 steps): 10 s on 16 vCPUs (AMD EPYC).", "r²SCAN single point with band energies (7 atoms, 384 k-points, bands at 482 k-points): 12 s on 16 vCPUs (AMD EPYC).", "Together these used 13 vCPU-minutes."]}}